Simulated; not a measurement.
{"material": "amorphous Al₅₇Si₄₃ oxynitride with 49% N", "nominal_atomic_percent": {"Al": 23.97, "N": 28.39, "O": 29.55, "Si": 18.09}, "how_its_cells_were_made": "The learned potential PET-MAD-S 1.6 cooled 6 melts of about 101 atoms (starting temperature 4000 to 4400 K) at 87 to 97 K/ps, with its pressure corrected to DFT's, to 45% of their starting temperature, and then to 300 K in a few ps. VASP, in r²SCAN+rVV10 without spin, then relaxed each glass's atoms and volume at 0 K. Springs kept the hot anions from pairing. So fast a quench leaves more disorder than a real glass has, and the composition may really crystallise or unmix.", "cell": "Number 5 of 6. One cell's values scatter about the glass's.", "atoms_in_the_cell": {"Al": 25, "N": 29, "O": 30, "Si": 18}, "structure": {"method": "A learned potential's quench, last relaxed in r²SCAN+rVV10 by our DFT code.", "cubic_cell_side_angstrom": 10.391, "positions_angstrom": {"Al": [[5.86, 9.44, 5.65], [8.28, 1.68, 9.32], [3.16, 2.72, 4.68], [5.13, 0.45, 2.08], [10.11, 3.97, 2.7], [9.77, 0.1, 7.15], [9.86, 9.0, 9.33], [7.47, 2.44, 2.0], [3.87, 7.26, 5.27], [5.99, 7.81, 0.84], [1.04, 7.68, 6.24], [2.34, 9.83, 8.47], [5.9, 2.84, 4.47], [2.06, 0.32, 2.82], [6.99, 9.13, 8.19], [2.17, 5.21, 0.8], [9.86, 0.68, 1.81], [7.0, 6.09, 8.77], [8.23, 2.81, 6.83], [5.86, 3.42, 9.4], [2.3, 5.32, 6.37], [9.45, 4.1, 0.09], [2.25, 2.44, 7.82], [9.17, 6.8, 3.82], [0.08, 8.48, 1.66]], "N": [[4.74, 2.04, 8.82], [8.55, 1.22, 2.87], [0.81, 4.0, 1.1], [9.72, 7.91, 5.29], [3.12, 0.64, 7.17], [4.1, 9.06, 5.43], [2.21, 6.2, 2.41], [9.44, 0.3, 5.36], [2.7, 1.01, 4.36], [6.28, 9.54, 1.38], [9.27, 9.65, 0.63], [1.96, 4.19, 4.92], [2.58, 5.89, 9.48], [8.32, 6.21, 7.43], [6.11, 3.63, 0.97], [8.87, 8.93, 7.74], [6.52, 6.3, 1.9], [5.42, 5.1, 8.81], [3.47, 10.03, 9.9], [0.78, 6.09, 7.26], [2.11, 6.8, 5.08], [4.12, 1.82, 1.21], [4.71, 6.48, 3.82], [0.47, 9.69, 3.06], [4.18, 7.56, 1.05], [8.51, 4.06, 1.86], [9.51, 4.01, 6.24], [9.7, 2.16, 0.03], [2.16, 2.15, 9.6]], "O": [[6.53, 4.4, 4.0], [9.46, 7.26, 2.22], [3.86, 4.76, 1.39], [8.99, 1.5, 7.71], [5.88, 0.09, 7.15], [4.74, 2.32, 5.88], [7.34, 1.46, 0.54], [2.01, 8.14, 7.87], [6.6, 7.77, 9.41], [0.59, 10.19, 8.49], [7.44, 10.37, 9.3], [1.35, 9.45, 5.69], [6.79, 8.2, 6.56], [0.05, 2.78, 3.93], [10.38, 5.44, 3.77], [2.98, 4.09, 7.57], [0.14, 7.39, 9.61], [6.9, 10.11, 4.49], [1.63, 8.67, 0.85], [10.02, 4.47, 8.88], [7.34, 3.03, 8.45], [6.02, 1.76, 3.01], [1.14, 2.3, 6.49], [3.81, 6.25, 6.91], [1.19, 1.3, 1.59], [3.53, 9.86, 2.23], [7.54, 6.71, 4.4], [4.27, 3.37, 3.47], [7.41, 2.16, 5.34], [7.89, 5.27, 10.12]], "Si": [[0.44, 3.29, 5.41], [4.74, 1.29, 7.3], [9.7, 5.18, 7.48], [2.9, 10.26, 5.57], [4.63, 3.32, 1.81], [6.34, 5.97, 3.6], [0.94, 2.4, 0.34], [1.64, 5.7, 3.9], [7.57, 10.2, 0.58], [1.37, 6.82, 8.74], [3.85, 5.37, 8.37], [7.21, 4.95, 1.2], [3.65, 1.37, 10.04], [8.44, 7.7, 6.59], [3.91, 6.4, 2.28], [10.35, 9.5, 4.65], [8.09, 0.83, 4.43], [3.21, 8.94, 0.84]]}}, "density": {"method": "The volume that VASP's r²SCAN+rVV10 gave after the learned potential's quench.", "known_error": "It was 4% from the measured density (root mean square) in 45 oxide glasses and dense films.", "g_per_cm3": 3.06}, "thermal_conductivity": {"method": "Calculated by the harmonic theory of Allen and Feldman, in r²SCAN+rVV10 without spin, by our plane-wave PAW DFT code. That relaxed the cell's atoms again at its volume, to 0.003 eV/Å, and found its force constants by perturbation theory, at 500 eV and Γ. They were interpolated to 4×4×4 wavevectors, with the long-ranged forces of the Born charges. A mode's diffusivity sums its couplings to the others by the heat flux, and we gave that sum's delta function a Gaussian's standard deviation of 1.6 meV, which is four spacings of the lower half of the modes. The modes have Bose–Einstein statistics, and the structure is frozen at every temperature. Anharmonicity, the long free paths of sound waves, any electrons' heat and a film's interfaces are left out.", "known_error": "It usually reads low, and it failed its check on films. For about 55 bulk oxide glasses at room temperature, it gave a median 0.8 of the measured value, and 0.65 to 1.1 for eight in ten. About a quarter of those were measured as diffusivities, which we multiplied by our own heat capacities. For 19 oxide and nitride films the median was 0.8 too, but that range was 0.5 to 1.6, and it predicted the changes between one laboratory's films no better than assuming none. In–Zn and In–Ga–Zn oxides read 0.45 to 0.75, and no oxide of Hf or Zr could be checked. Other temperatures are nearly unchecked, and the cold values can be much lower still, as Si₃N₄'s was at 100 K.", "cautions": ["Some of these results are doubtful; see the notes after them."], "at_300_k_w_per_m_k": 1.37, "along_x_y_and_z_at_300_k_w_per_m_k": [1.41, 1.28, 1.44], "by_temperature_w_per_m_k": {"100 K": 0.511, "150 K": 0.823, "200 K": 1.06, "250 K": 1.24, "300 K": 1.37, "400 K": 1.55, "500 K": 1.65, "600 K": 1.72}, "notes_on_the_results": {"cautions": ["In this cell, halving or doubling the Gaussian changes the value at 100 K by 14%."]}}, "dielectric_response": {"method": "Perturbation theory in r²SCAN+rVV10 by our DFT code, on a shifted 2×2×2 mesh, with the ions' part from the harmonic modes at Γ. One soft mode can dominate that part in a cell.", "known_error": "These weren't themselves checked against measurements. In 356 oxide cells both constants were a median 2% above those of a method in VASP, whose static constant erred by about 25% against measured oxides. That one was 1.6 to 1.8 times too high for five of nine films with much La or Zr, and only 0.4 to 0.6 of the four highest measured constants, those of Nb₂O₅, SrTa₂O₆, LaLuO₃ and a bismuth borate.", "electronic_dielectric_constant": 3.4, "static_dielectric_constant": 8.82, "mean_born_charges_e": {"Al": 2.78, "N": -2.3, "O": -1.99, "Si": 3.16}}, "run_times": ["r²SCAN+rVV10 relaxation, perturbation theory with a field and Allen–Feldman sums in our DFT code (102 atoms): 358 s on 16 vCPUs (AMD EPYC)."]}